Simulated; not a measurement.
{"formula": "SrMg3Ag2", "space_group": "C2/m", "property": "Bader charges", "method": {"name": "r²SCAN, with Bader's analysis of the density", "program": "our DFT code", "known_error": "In our tests on over 100 crystals, our DFT code's and VASP's mean charges of an element differed by 0.01 e in the median, and by about 0.3 e at most, in perchlorates, where our DFT code's match a calculation with all the electrons."}, "notes": ["Sites are numbered by element in the order of the structure's list, and are given only where an element's atoms differ by 0.05 e or more.", "A Bader charge is not an oxidation state: in a salt it's usually smaller, and in an alloy it also counts how the atoms share the space.", "Our own script averages the atoms' charges, and gives any maximum of the density on a bond between two like atoms of a non-metal or metalloid to those atoms.", "Electrons between the atoms, as in an electride, count as an atom's unless the density has a maximum there."], "caution": "The crystal's structure or ground state is in some doubt; see the notes after the results.", "structure": {"cell": {"a": 16.847, "b": 4.556, "c": 8.702, "beta": 116.44}, "sites": [["Sr", "4i", 0.1493, 0, 0.069], ["Mg", "4i", 0.0386, 0, 0.367], ["Mg", "4i", 0.3164, 0, 0.5501], ["Mg", "4i", 0.4042, 0, 0.3171], ["Ag", "4i", 0.1902, 0, 0.6776], ["Ag", "4i", 0.4813, 0, 0.832]], "relaxed_in": "r²SCAN", "starting_structure": "a calculated one from the Alexandria database"}, "values": {"mean_charges_e": {"Sr": 1.38, "Mg": 1.2, "Ag": -2.49}, "charges_of_unlike_sites_e": {"Mg1": 1.16, "Mg2": 1.29, "Mg3": 1.15, "Ag1": -2.83, "Ag2": -2.15}, "mean_basin_volumes_Å3": {"Sr": 22.8, "Mg": 10.9, "Ag": 47.0}}, "ground_state": {"method": "r²SCAN", "program": "our DFT code", "energy_above_hull_meV_per_atom": 41, "magnetic_order": "none"}, "notes_on_the_results": {"notes": ["The remaining notes are on the crystal's structure and ground state.", "Another structure of this formula, one from Alexandria in space group P6/mmm, lies 41 meV per atom below the crystal."]}, "run_times": {"this_property": ["Our DFT code, r²SCAN single point with Bader charges (12 atoms, 324 k-points): 17 s on 16 vCPUs (Intel Xeon)."]}}